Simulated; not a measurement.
{"formula": "Pd7In3", "space_group": "C2/m", "property": "plasma frequency and Fermi velocity", "method": {"name": "r²SCAN", "program": "The DFT code and BoltzTraP2 26.3.1", "known_error": "In our tests on 28 metals, its plasma frequencies missed the measured ones by 13% in the median and were mostly too high, most of all in the magnets Fe and FeSn, at 1.7 and 2.6 times the measured."}, "notes": ["BoltzTraP2 interpolated the bands from 2731 irreducible k-points. The sums over the Fermi surface are at 300 K, without spin–orbit coupling. The plasma frequency is Drude's, unscreened. All electrons are taken to have one mean free path λ, which isn't calculated. Correlations that make electrons heavier are left out."], "caution": "The crystal's structure or ground state is in some doubt; see the notes after the results.", "values": {"plasma_frequency_eV": 4.45, "rms_fermi_velocity_1e5_m_per_s": 6.52, "resistivity_times_mean_free_path_1e-16_ohm_m2": 17.7, "lowest_plasma_frequency_eV": 3.76, "highest_plasma_frequency_eV": 5.31, "resistivity_times_mean_free_path_along_best_axis_1e-16_ohm_m2": 14.1, "resistivity_times_mean_free_path_along_worst_axis_1e-16_ohm_m2": 23.5}, "structure": {"cell": {"a": 14.488, "b": 4.12, "c": 5.672, "beta": 105.9}, "sites": [["Pd", "2a", 0, 0, 0], ["Pd", "4i", 0.2016, 0, 0.6218], ["Pd", "4i", 0.3933, 0, 0.1735], ["Pd", "4i", 0.4038, 0, 0.679], ["In", "2c", 0, 0, 0.5], ["In", "4i", 0.1931, 0, 0.1314]], "relaxed_in": "r²SCAN", "starting_structure": "a calculated one from the Alexandria database"}, "ground_state": {"method": "r²SCAN", "program": "dft", "energy_above_hull_meV_per_atom": 2, "magnetic_order": "none"}, "notes_on_the_results": {"notes": ["The plasma frequency is 5.31 eV at 10° from the normal to the bc plane, 4.14 along b and 3.76 at 10° from c, with a root mean square of 4.45. On their own k-mesh, these sums have 0.29 states per eV and atom at the Fermi level.", "The resistivity times λ is 14.1 × 10⁻¹⁶ Ω m² at 15° from the normal to the bc plane, 17.9 along b and 23.5 at 15° from c, with a harmonic mean of 17.7.", "The remaining notes are on the crystal's structure and ground state.", "Learned potentials relaxed some other structures of this formula and put them higher, and DFT didn't calculate them, so one may still be lower."]}, "run_times": {"this_property": ["r²SCAN single point with band energies, 9 runs (10 atoms, 288 k-points): from 10 s (bands at 128 k-points) to 25 s (bands at 947 k-points) on 16 vCPUs (AMD EPYC), summing to 3.1 min.", "BoltzTraP2, band interpolation and Boltzmann transport, 4 runs (10 atoms, 6 bands): from 7 s (128 irreducible k-points) to 44 s (2,731 irreducible k-points) on 4 vCPUs (AMD EPYC), summing to 70 s.", "Together these used 55 vCPU-minutes."]}}